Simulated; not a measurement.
{"subject": "Segregation of B as an interstitial to the Σ9 (221)[1-10] symmetric tilt boundary of RuAl (CsCl type)", "series": ["Guests as interstitials at the Σ9 (221)[1-10] symmetric tilt boundary of RuAl (CsCl type), in which the guest changes", "B as an interstitial at the grain boundaries of RuAl (CsCl type), in which the boundary changes"], "method": "Plane-wave PAW r²SCAN, at a cutoff of 450 eV, with no spin–orbit coupling, zero-point energy or entropy. The periodic cell has 144 sites and one guest for every 0.80 nm² of the boundary, 8.9 Å from its images. Its size is fixed, and its second boundary, whose atoms are held, is 12.2 Å away. The learned potential PET-MAD proposed forms at the boundary from 65 starts. r²SCAN relaxed 4 of those forms, mostly the likeliest to be lowest. The perfect crystal, in a cell of 128 sites, was searched likewise. The potential also started the guest on the host's sites, with that atom pushed into a hole or onto the face, and in further holes. Forms that DFT found lower from those are included. Throughout, the perfect crystal included, the guest is an added atom. It may prefer another sort of site, which isn't compared here. A guest beside a vacancy wasn't tried, and a large one may lie lower there. Relaxations ran to 0.015 eV/Å, looser than the program's default, on 5 k-points with a Gaussian smearing of 0.25 eV. Each energy is a single point on 30 k-points, at a smearing of 0.15 eV, with a search for lower electronic states, extrapolated to no smearing. In those the program solves a few k-points and interpolates to the rest, which isn't its default, and the search's trials take a coarser mesh. The other cells' meshes are about as dense. The other methods are such single points on r²SCAN's lowest structures, scaled to their own volume of RuAl: PBEsol (360 eV, lengths × 0.9975) and RPBE (360 eV, lengths × 1.0131). Neighbours are an element's atoms up to 1.25 times as far as its nearest. A segregation energy is a form's energy less that of the guest's lowest form in the perfect crystal, so a negative one means that the boundary binds it. Whether the guest would dissolve or precipitate isn't tested.", "known_errors": "In our tests on 6 cases in conducting compounds, twice the area moved the lowest segregation energy by 0.03 eV on average (3% of the mean size, and at most 0.05 eV), and the change in the work of separation by 0.02 eV on average (2% of the mean size, and at most 0.03 eV). Harder searches on other potentials found a form over 0.05 eV lower, in the bulk or at the boundary, in 1 of 20 random cases, and on the faces in 1 of 20. The wider cells were of NiAl, RuAl and TiN, the searches were in those, ZrN and TaN, and neither had a silicide or an antisite. An added guest in a conducting compound has many forms. ", "lab_check": "Too few measurements could be compared to pass or fail our segregation energies in conducting compounds. Against the only one, a loosely measured free energy in NiAl, r²SCAN bound the guest too strongly, by 438% of the measured size.", "clean_boundary": {"method": "r²SCAN", "crystal": "CsCl type", "sigma": 9, "disorientation_deg": 38.94, "energy_J_m2": 1.582, "excess_volume_A": 0.28, "work_of_separation_J_m2": 3.98, "roomiest_hole_radius_A": 2.03, "roomiest_hole_radius_in_the_bulk_A": 1.67, "repeat_in_coincidence_cells": 1, "found_by": "A search of 1,009 trials on interatomic potentials, ranked by the learned PET-MAD, varied the grains' slide, the boundary's number of atoms and its repeat, at the crystal's composition. r²SCAN relaxed the lowest candidates, and this is the lowest of those that ended soundly, or the simplest that ties with it. Another form lies within 3% of its energy."}, "in_the_perfect_crystal": [{"form": "interstitial", "r²SCAN": {"nearest_site_of_the_clean_cell_A": 1.49, "guest_to_neighbours_A": {"Al": [1.97, 1.97], "Ru": [2.04, 2.04, 2.04, 2.04]}, "guest_Voronoi_volume_A3": 8.2, "largest_move_of_the_host_A": 0.48, "guest_Bader_charge_e": -1.05}}], "at_the_boundary": [{"form": "interstitial, 1.4 Å from the plane", "such_places_per_nm2": 14.98, "r²SCAN": {"nearest_site_of_the_clean_cell_A": 1.5, "guest_to_neighbours_A": {"Ru": [2.06, 2.08, 2.16, 2.2], "Al": [2.22, 2.26]}, "guest_Voronoi_volume_A3": 10.5, "largest_move_of_the_host_A": 0.79, "guest_Bader_charge_e": -0.61, "segregation_energy_eV": -1.78}}, {"form": "interstitial, 1.4 Å from the plane", "such_places_per_nm2": 7.49, "r²SCAN": {"nearest_site_of_the_clean_cell_A": 1.4, "guest_to_neighbours_A": {"Ru": [2.04, 2.13, 2.33, 2.33], "Al": [2.18, 2.56, 2.56]}, "guest_Voronoi_volume_A3": 10.5, "largest_move_of_the_host_A": 0.79, "guest_Bader_charge_e": -0.59, "segregation_energy_eV": -1.77}}, {"form": "interstitial, on the plane", "such_places_per_nm2": 3.75, "r²SCAN": {"nearest_site_of_the_clean_cell_A": 1.86, "guest_to_neighbours_A": {"Al": [2.17, 2.17, 2.18, 2.56, 2.56], "Ru": [2.37, 2.37, 2.37, 2.38]}, "guest_Voronoi_volume_A3": 10.2, "largest_move_of_the_host_A": 0.31, "guest_Bader_charge_e": -1.54, "segregation_energy_eV": -0.34}}], "lowest_form": {"segregation_energy_eV": {"r²SCAN": -1.78, "PBEsol": -1.75, "RPBE": -1.57}, "agreement": "The methods agree on the sign. In r²SCAN, PBEsol and RPBE the boundary binds the guest. They span 0.21 eV, or 12% of the largest."}, "cohesion": {"method": "The cell is parted at the weakest cut that was found for the clean boundary (others may be as weak) by 13 Å of vacuum, with a dipole correction, and relaxed. The change in the work of separation is the guest's energy on the faces less that in its lowest form at the boundary (Rice and Wang's measure), so a positive one strengthens it and a negative one embrittles it. This is ideal brittle parting, with no plasticity, and it matters only as far as the guest gathers there. r²SCAN relaxed 2 of the potential's forms on the faces.", "lab_check": "Too few measurements could be compared to pass or fail our changes to cohesion in conducting compounds. r²SCAN had the right sign for 0 of 2 guests that mechanical tests find to strengthen NiAl's boundaries, or for 2 of 2 with the guest left where the cut finds it. No other compound was checked.", "doubts": ["Some of these results are doubtful; see the notes after them."], "with_the_guest_in_its_lowest_form_on_or_just_under_either_face": {"form": "added, in the outermost plane of a face that ends in Al and Ru, with an atom of Ru pushed out of its site", "r²SCAN": {"site_without_the_guest": {"neighbours": "4 Al at a mean 2.55 Å and 3 Ru at a mean 2.75 Å"}, "guest_to_the_pushed_atom_A": 2.07, "guest_off_that_site_A": 3.28, "guest_to_neighbours_A": {"Ru": [2.07, 2.07, 2.08, 2.13], "Al": [2.23]}, "largest_move_of_the_host_but_for_the_pushed_atom_A": 0.24, "guest_Bader_charge_e": -0.23, "change_in_work_function_eV": -0.04}, "at_this_coverage": {"r²SCAN": {"J_m2": 0.0, "percent_of_the_clean_work": 0.1}}}, "with_the_guest_left_where_that_cut_finds_it": {"form": "added, in the outermost plane of a face that ends in Al and Ru", "r²SCAN": {"guest_to_neighbours_A": {"Ru": [2.02, 2.15, 2.15, 2.25], "Al": [2.65, 2.65, 2.71]}, "largest_move_of_the_host_A": 0.4, "guest_Bader_charge_e": -0.14, "change_in_work_function_eV": 0.08, "segregation_energy_eV": -1.57}, "change_in_work_of_separation_eV_per_guest": {"r²SCAN": 0.21, "PBEsol": -0.32, "RPBE": -0.21}, "at_this_coverage": {"r²SCAN": {"J_m2": 0.04, "percent_of_the_clean_work": 1.1}}, "agreement": "The methods disagree on the sign. In PBEsol and RPBE it lowers the work of this parting, which isn't the easiest. In r²SCAN it raises the work of this parting, which isn't the easiest. They span 0.53 eV, or 166% of the largest."}, "notes_on_the_results": {"doubts": ["In r²SCAN, PBEsol and RPBE, on the faces, the cell without the guest is magnetic, and the guest can change its moments.", "So its faces are metastable, and the value of a guest that disturbs them is unsure by up to about 0.4 eV."]}}, "structure": {"about": "The lowest form at the boundary, relaxed in r²SCAN, in Å, from the guest outwards. The boundary is normal to z.", "cell": [[6.328, 6.328, 0.0], [-6.328, 6.328, 0.0], [0.0, 0.0, 24.43]], "atoms": "B 0.00 0.00 0.00; Ru -0.56 0.96 -1.73; Ru -0.53 -1.83 -0.85; Ru 1.51 1.54 0.12; Ru 1.42 -1.05 1.32; Al 1.63 -0.51 -1.41; Al -0.61 0.32 2.15; Al -2.66 -0.52 -1.31; Al -0.59 -2.66 1.36; Ru -2.64 1.54 0.12; Ru -2.62 -1.08 1.36; Al -0.56 3.13 -0.35; Ru 1.62 1.61 2.66; Al -0.55 -1.12 -3.33; Al 1.58 -3.21 -0.31; Al 1.57 2.40 -2.31; Al 3.63 0.28 1.33; Ru -0.58 -1.82 3.57; Ru 1.56 0.28 -3.79; Ru 1.56 -2.56 -2.82; Ru 3.69 0.99 -1.61; Al -2.67 -3.17 -0.31; Ru -2.78 1.60 2.66; Ru 3.67 -1.81 -0.83; Al 1.54 3.73 1.37; Al -2.67 2.41 -2.31; Al 1.50 -0.47 4.04; Al -0.58 3.14 3.08; Ru -2.65 0.28 -3.75; Al -0.55 1.66 -4.27; Ru -2.65 -2.54 -2.81; Al 1.52 -3.14 3.04; Al -0.54 -3.95 -2.36; Ru -0.57 1.04 4.50; Al 3.65 -2.62 1.36; Ru -0.55 3.77 -2.82; Ru -0.56 -4.78 0.08; Ru 1.56 4.51 -0.83; Al -2.66 -0.48 4.05; Al -4.78 0.28 1.28; Al 3.68 -1.10 -3.30; Ru -4.77 0.97 -1.61; Al -2.67 -3.14 3.05; Ru 3.63 -1.77 3.54; Ru -0.57 5.21 1.36; Ru -0.57 -4.79 2.64; Ru 3.66 1.00 4.33; Ru -0.55 -3.24 -4.77; Al 1.56 -1.79 -5.32; Al 3.68 1.65 -4.21; Ru -0.55 -0.42 -5.79; Al 1.54 2.45 5.07; Ru 1.57 3.10 -4.75; Al -4.76 -1.10 -3.29; Al 5.78 -0.53 -1.30; Ru 1.55 4.55 3.56; Al -0.57 -1.08 6.04; Al -2.66 -1.79 -5.31; Al -2.69 2.45 5.07; Ru -2.66 3.09 -4.75; Ru 1.53 -2.51 5.54; Al -0.57 -3.92 5.07; Al 1.56 -4.69 -4.21; Al 1.56 0.97 -6.23; Ru -4.80 1.00 4.33; Ru -2.67 -2.52 5.55; Ru 1.54 0.30 6.49; Ru -0.57 3.82 5.55; Al -2.66 0.96 -6.22; Ru 3.67 -0.41 -5.78; Ru 5.78 0.26 -3.75; Al -0.55 4.53 -5.31; Ru -2.68 0.30 6.49; Al 5.75 -0.52 4.03; Al 3.64 -1.08 6.02; Ru -0.55 2.41 -6.72; Al -0.57 1.69 6.99; Ru -4.77 -0.42 -5.78; Al -0.55 -2.55 -7.19; Al -4.78 -1.08 6.02; Ru 1.56 -3.93 -6.70; Ru 3.67 2.41 -6.70; Al 3.65 1.67 6.93; Ru 1.56 -1.11 -7.92; Ru -0.57 -3.22 7.49; Al -0.55 -5.37 -6.22; Al -0.55 0.40 -8.22; Al 1.56 3.78 -7.18; Ru 1.55 3.12 7.49; Al 1.54 -1.77 8.04; Ru -2.66 -1.11 -7.92; Al 3.66 -2.55 -7.18; Al 1.54 -4.66 6.93; Ru -0.57 -0.40 8.51; Ru -2.68 3.12 7.49; Al -2.68 -1.77 8.04; Ru 5.76 0.29 6.48; Ru 1.56 1.68 -8.67; Al 3.67 0.40 -8.21; Al 1.54 0.98 8.95; Ru -2.67 1.68 -8.67; Al -0.57 4.56 8.05; Ru 3.66 -0.40 8.50; Al -2.67 0.98 8.95; Ru -0.55 5.22 -7.92; Al -4.77 0.40 -8.21; Al -0.56 3.05 -9.18; Ru -0.56 -1.68 -9.59; Ru -0.57 2.42 9.44; Ru -4.79 -0.40 8.50; Ru -0.55 -4.65 -8.67; Al 1.55 -3.28 -9.18; Al -2.67 -3.28 -9.18; Al -0.56 -2.54 9.91; Ru 1.54 -3.91 9.42; Ru 3.65 2.42 9.42; Ru 3.66 -1.68 -9.59; Al -0.57 -5.35 8.95; Al 1.55 3.79 9.91; Ru 1.55 4.65 -9.59; Ru 1.55 -1.10 10.65; Al 3.65 -2.53 9.91; Ru -0.56 0.99 -10.85; Al -0.56 0.40 10.94; Al 1.55 -0.41 -10.85; Ru -2.67 -1.10 10.65; Al -2.67 -0.41 -10.85; Al 1.55 2.50 -10.85; Al -2.67 2.50 -10.85; Ru 3.66 0.99 -10.85; Al -0.56 -3.83 -10.85; Al 3.66 0.40 10.94; Ru 1.55 1.68 11.40; Ru -2.67 1.68 11.40; Ru -0.56 5.23 10.65; Ru -4.78 0.99 -10.85; Al -4.78 0.40 10.94; Ru -0.56 -1.68 -12.12; Al 5.77 -0.41 -10.85; Al -0.56 3.05 11.91; Ru -0.56 -4.65 11.40; Al 1.55 -3.28 11.91; Al -2.67 -3.28 11.91; Ru 3.66 -1.68 -12.12; Ru 1.55 4.65 -12.12"}, "run_times": ["relaxations with the learned potential PET-MAD, which propose the guest's sites, 4 runs (128 to 144 atoms): 126 to 255 s each on 16 vCPUs (AMD EPYC, Intel Xeon).", "r²SCAN relaxation, 11 runs (128 to 145 atoms): 93 to 443 s each on 8 vCPUs (AMD EPYC, Intel Xeon).", "r²SCAN single point, with a search for lower electronic states, in the DFT code, 2 runs (128 to 129 atoms): 162 to 328 s each on 16 vCPUs (AMD EPYC).", "PBEsol stresses of the perfect crystal, for its lattice, in the DFT code (2 atoms): 5 s on 16 vCPUs (AMD EPYC).", "PBEsol single point, with a search for lower electronic states, in the DFT code, 4 runs (128 to 145 atoms): 16 to 43 s each on one H200.", "RPBE stresses of the perfect crystal, for its lattice, in the DFT code (2 atoms): 5 s on 16 vCPUs (AMD EPYC).", "RPBE single point, with a search for lower electronic states, in the DFT code, 3 runs (129 to 145 atoms): 17 to 45 s each on one H200.", "RPBE single point, with a search for lower electronic states, in the DFT code, 3 runs (128 to 145 atoms): 21 to 45 s each on one H100.", "r²SCAN single point, with a search for lower electronic states, in the DFT code, 5 runs (144 to 145 atoms): 34 to 94 s each on one H200.", "PBEsol single point, with a search for lower electronic states, in the DFT code (144 atoms): 277 s on 16 vCPUs (AMD EPYC).", "RPBE single point, with a search for lower electronic states, in the DFT code (144 atoms): 305 s on 16 vCPUs (AMD EPYC).", "r²SCAN relaxation, 2 runs (144 to 145 atoms): 450 to 481 s each on 16 vCPUs (AMD EPYC).", "r²SCAN relaxation, 3 runs (144 to 145 atoms): 25 to 29 s each on one H100.", "r²SCAN single point, with a search for lower electronic states, in the DFT code, 2 runs (145 atoms): 102 to 106 s each on one H100.", "PBEsol single point, with a search for lower electronic states, in the DFT code, 2 runs (145 atoms): 32 to 39 s each on one H100."]}